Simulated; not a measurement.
{"formula": "ZnS2", "space_group": "Pa-3", "property": "relaxed structure and ground state", "method": {"name": "PBE", "program": "VASP 6.6.1", "in_general": "The crystal is relaxed with density functional theory in VASP, a plane-wave PAW code, using PBE, a GGA functional, with spin. DFT starts from a learned potential's guess (PET-MAD or PET-OMat) where that lies near the starting structure, and from the starting structure too where the guess goes far. A few collinear magnetic orders are tried wherever a moment survives, and the relaxation keeps the starting symmetry unless such an order lowers it. All this is at 0 K, for perfectly ordered crystals, without zero-point energy, spin–orbit coupling, a Hubbard U or long-range dispersion forces. VASP gives the energies, forces and stresses, and our own optimiser moves the atoms and the cell, with the stress corrected for the finite cutoff."}, "values": {"volume_Å3_per_atom": 18.01, "density_g_per_cm3": 3.98, "formation_energy_eV_per_atom": -0.369, "band_gap_eV": 1.39, "least_direct_gap_eV": 1.75, "magnetic_order": "none"}, "structure": {"cell": {"a": 6.001}, "sites": [["Zn", "4a", 0, 0, 0], ["S", "8c", 0.3997, 0.3997, 0.3997]], "relaxed_in": "PBE", "starting_structure": "a calculated one from the Materials Project", "before_relaxation": {"space_group": "Pa-3", "cell": {"a": 5.945}, "sites": [["Zn", "4a", 0, 0, 0], ["S", "8c", 0.3998, 0.3998, 0.3998]]}}, "notes_on_the_results": {"notes": ["Relaxed ZnS₂: space group Pa-3, 12 atoms in the primitive cell, 18.01 Å³ per atom, 3.98 g/cm³", "Neighbours: Zn has 6 S at 2.54 Å [ZnS₆ octahedron, angles 87 to 93°]. S has 1 S at 2.09 Å and 3 Zn at 2.54 Å.", "Formation energy: −0.369 eV per atom, from hcp Zn (space group P6_3/mmc) and orthorhombic S₈ (space group Fddd).", "Magnetism: no moments survive from a start with parallel spins.", "Band gap (PBE): 1.39 eV, indirect, from Γ to a point near k = (0.21, 0.21, 0.21). The least direct gap is 1.75 eV, at a point near k = (0.28, 0, 0). Here k is in the reciprocal axes of the conventional cell."]}, "run_times": {"this_calculation": ["VASP, PBE single point, 2 runs (12 atoms): 18 s (3×3×3 k-mesh, spin-polarised, light settings) and 24 s (5×5×5 k-mesh) on 16 vCPUs.", "The learned potential PET-OMat, finite-difference Hessian to precondition DFT's relaxation (12 atoms): 11 s on 4 vCPUs (AMD EPYC).", "VASP, PBE relaxation (12 atoms, 3×3×3 k-mesh, 2 steps): 24 s on 16 vCPUs (Intel Xeon).", "VASP, PBE single point with band energies (12 atoms, 54 k-points, bands at 54 k-points): 68 s on 16 vCPUs (AMD EPYC).", "Together these used 36 vCPU-minutes."]}}